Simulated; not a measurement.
{"formula": "PTeSe3", "space_group": "P2_1/c", "property": "electric field gradients and quadrupole couplings", "method": {"name": "r²SCAN+rVV10", "program": "dft", "known_error": "In our tests on 74 crystals, 83 quadrupole couplings of various elements lay typically 10% from the measured ones, and within 25% four times in five, though small ones can be far off."}, "notes": ["The gradients are for atoms at rest. Vzz is the tensor's principal value of largest size. A site's number counts its element's sites in the structure's order.", "Spin–orbit coupling is left out, which can move the gradients at and beside Te. In our tests it moved some heavy elements' by next to nothing, and Bi's in Bi₂Se₃ by over half.", "The remaining notes are on the crystal's structure and ground state.", "Without spin–orbit coupling, a narrow gap in r²SCAN+rVV10 of a compound of Sb, Te, Hg or Tl can be too wide as well as too narrow."], "values": {"sites": {"P": {"Vzz_1e21_V_per_m2": -2.12, "asymmetry": 0.66, "Vzz_axis": "at 18° to its shortest bond (to Se)"}, "Te": {"Vzz_1e21_V_per_m2": -116, "asymmetry": 0.19}, "Se1": {"Vzz_1e21_V_per_m2": -49.5, "asymmetry": 0.46}, "Se2": {"Vzz_1e21_V_per_m2": -50.8, "asymmetry": 0.44}, "Se3": {"Vzz_1e21_V_per_m2": 44.8, "asymmetry": 0.24}}}, "structure": {"cell": {"a": 6.456, "b": 10.351, "c": 10.313, "beta": 121.79}, "sites": [["P", "4e", 0.0492, 0.081, 0.4502], ["Te", "4e", 0.2083, 0.1362, 0.1725], ["Se", "4e", 0.0915, 0.5013, 0.2862], ["Se", "4e", 0.1682, 0.7507, 0.0547], ["Se", "4e", 0.429, 0.1235, 0.5968]], "relaxed_in": "r²SCAN+rVV10", "starting_structure": "a calculated one from the Alexandria database"}, "ground_state": {"method": "r²SCAN+rVV10", "program": "dft", "energy_above_hull_meV_per_atom": 65, "magnetic_order": "none"}, "notes_on_the_results": {"notes": ["By Löwdin's projections, P's p orbital along the axis of Vzz holds 1.01 electrons, and the two across it 1.01 each on average. These counts move charge from anions to cations, so they compare only between sites with like neighbours, and to about 0.03 electron. In our tests an imbalance of under 0.2 electron followed the gradient poorly."]}, "run_times": {"this_property": ["r²SCAN+rVV10 single point with electric field gradients (20 atoms, 72 k-points): 19 s on 16 vCPUs (AMD EPYC).", "r²SCAN+rVV10 single point (20 atoms, 72 k-points): 33 s on 16 vCPUs (AMD EPYC).", "Together these used 14 vCPU-minutes."]}}